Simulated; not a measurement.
{"formula": "Bi2OS2", "space_group": "P4/nmm", "property": "point defect", "of": {"defect": "interstitial O"}, "method": {"name": "HSE06 supercell at one k-point, with the atoms held where r²SCAN+rVV10 left them after a search in PBEsol, and corrected for its size", "program": "VASP 6.6.1, with our DFT code for the band gap and the permittivities, our DFT code for the step to the valence-band top, and pydefect 0.10.1 for the correction", "known_error": "This sort of defect wasn't checked systematically, but donors' levels deeper than 0.1 eV were 0.3 eV from measured ones on average, and anion vacancies' 0.5 eV. Any check of this hybrid's levels against measurement, here or in the notes, used r²SCAN's step from the supercell's highest filled level to the valence-band top. None was repeated with the hybrid's own step, which is used here. That step is calculated in our DFT code, and is taken to be the same in VASP."}, "notes": ["Charges from +4 to −2 were calculated, in a supercell of 80 atoms whose images lie 11.2 Å apart. There, at one mean-value k-point, away from Γ, VASP relaxed 25 defect structures with PBEsol, and then, with r²SCAN+rVV10, the best at each charge that the defect held. A relaxation stops, often at its first step in the second functional, once it is predicted to gain under 4 meV more in the first or 8 meV in the second, and that gain is counted. One that runs out of steps may have up to 50 meV left. The size correction (after Kumagai and Oba) uses a static permittivity of 27 to over 200 by axis.", "Only its likeliest places were calculated, so a lower one may have been missed. Only the nearest neighbours are listed, so longer bonds may be left out.", "The remaining notes are on the crystal's structure and ground state.", "The ground state's two gaps alone don't show whether spin–orbit coupling has inverted the bands.", "Without spin–orbit coupling, the gap in r²SCAN+rVV10 of a compound of Pb, Bi or Po can be far wider than the real one, as it is in PbTe and Bi₂Te₃.", "With spin–orbit coupling a gap in r²SCAN+rVV10 is usually too narrow, unless the bands are inverted, so it needn't be nearer the real one than the gap without."], "caution": "Some of these results are doubtful; see the notes after them.", "values": {"host_band_gap_eV": 1.28, "stable_charges": [4, 0, -2], "transition_levels": [{"charges": "+4/0", "above_valence_band_eV": 0.45, "below_conduction_band_eV": 0.83}, {"charges": "0/-2", "above_valence_band_eV": 1.13, "below_conduction_band_eV": 0.15}]}, "structure": {"origin_choice": 2, "cell": {"a": 3.948, "c": 13.913}, "sites": [["Bi", "2c", 0.25, 0.25, 0.0898], ["Bi", "2c", 0.25, 0.25, 0.6331], ["O", "2a", 0.75, 0.25, 0], ["S", "2c", 0.25, 0.25, 0.3924], ["S", "2c", 0.25, 0.25, 0.8129]], "relaxed_in": "r²SCAN+rVV10", "starting_structure": "a calculated one from the Materials Project"}, "ground_state": {"method": "r²SCAN+rVV10", "program": "our DFT code", "energy_above_hull_meV_per_atom": 0, "magnetic_order": "none"}, "notes_on_the_results": {"notes": ["VASP then ran HSE06 on eight of the defect's structures and on the perfect cell, with the atoms held. Those are the states that were stable in r²SCAN or might become so, and the hybrid hasn't tested any other charge. The valence-band top is the perfect cell's highest level, moved by HSE06's own step from its k-point to the true top, and the gap of 1.3 eV is HSE06's by our DFT code. These values leave out spin–orbit coupling, which narrows the ground state's gap by 0.59 eV. The step from the perfect cell's highest filled level to the valence-band top is 0.41 eV, by two HSE06 runs in our DFT code on r²SCAN+rVV10's structures: the perfect supercell at its one k-point, and the crystal's own cell on a k-mesh. Having only one k-point shifts that level, usually downwards through the exact exchange, and counting the step from it cancels that error.", "As the Fermi level rises through the gap, the defect's charge goes from +4 to 0, then −2. (+4/0) lies 0.45 eV above the valence-band top and 0.83 eV below the conduction-band bottom. It takes more than one electron at once (negative U), and there the charge +3 lies 0.23 eV higher, +2 lies 0.80 eV higher and +1 lies 0.67 eV higher. (0/−2) lies 1.13 eV above the valence-band top and 0.15 eV below the conduction-band bottom. It takes more than one electron at once (negative U), and there the charge −1 lies 0.49 eV higher.", "Counting from the valence-band top, the study from r²SCAN+rVV10's energies, in the same gap, has (+4/0) at 0.38 eV; (0/−2) at 0.98 eV. That study's figures are by VASP.", "At a charge of −2, it has 3 Bi at 2.16 to 2.47 Å, and one S atom has moved 0.8 Å away from it. At a charge of 0, it has 1 S at 1.66 Å, and one S atom has moved 1.0 Å away from it. At a charge of +4, it has 1 S at 1.52 Å, and one S atom has moved 2.4 Å off its site.", "At a charge of +4, HSE06 leaves a force of 1.1 eV/Å, net of any in the perfect cell, on an atom, so that state might gain up to some tenths of an eV by relaxing.", "That near the conduction-band bottom, and at so high a charge, (0/−2) may not lie in the gap at all, given the error of the correction for the cell's size."]}, "run_times": {"this_property": ["Our DFT code, r²SCAN single point, 2 runs (10 atoms): 5 s (50 k-points) and 6 s (196 k-points) on 4 vCPUs.", "Our DFT code, r²SCAN single point with band energies, 7 runs (10 atoms): from 5 s (50 k-points, bands at 7 k-points) to 9 s (50 k-points, bands at 10 k-points) on 4 vCPUs, summing to 52 s.", "Our DFT code, HSE06 single point with band energies (10 atoms, 98 k-points, bands at 2 k-points): 31 s on 16 vCPUs (AMD EPYC).", "Our DFT code, r²SCAN DFPT Γ-point phonons, permittivity and Born charges with their ground state (10 atoms, 128 k-points, 672-point k-mesh for the field's response in a reduced basis): 4.5 min on 16 vCPUs (AMD EPYC).", "Our DFT code, r²SCAN DFPT Γ-point phonons with their ground state (10 atoms, 400 k-points): 4.0 min on 16 vCPUs (AMD EPYC).", "pydefect, finite-size charge corrections, 40 runs: 2 to 5 s each on 4 vCPUs, summing to 1.9 min.", "Our DFT code, HSE06 single point of the perfect supercell for the step to the valence-band top (80 atoms, 1 k-point): 51 s on 16 vCPUs (Intel Xeon).", "Our DFT code, HSE06 single point with band edges for the step to the valence-band top (10 atoms, 98 k-points): 49 s on 16 vCPUs (Intel Xeon).", "Its runs, timed or not, include those on the perfect crystal, and the semilocal search for the defect's structures."]}}